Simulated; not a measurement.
{"formula": "CsEuMnO3", "space_group": "Cmcm", "property": "band gap", "method": {"name": "HSE06, without phonons or spin–orbit coupling", "program": "dft", "known_error": "In our tests on 44 magnetic insulators of 3d metals, HSE06 missed the measured gap, mostly an edge of absorption, by 0.7 eV on average, and was usually too wide."}, "notes": ["Whether the gap is direct is judged in the zone of the magnetic cell, which is twice as large as the crystal's primitive cell and folds its bands.", "HSE06 can hold up moments and open a false gap in a compound that is really a metal, as many with one d electron or a mixed valence are.", "HSE06 with spin–orbit coupling isn't set up here for magnets.", "Spin–orbit coupling, which is left out, splits a partly filled f shell, and may change this gap markedly.", "The remaining notes are on the crystal's structure and ground state.", "r²SCAN puts Eu's filled 4f levels too high, which narrows the gap of a compound of divalent Eu or closes it, and its volume can be 5% too small. It also binds trivalent Eu too weakly, by about 0.6 eV for each Eu atom beyond its usual error, in our test against measurement.", "r²SCAN+U can choose the wrong magnetic order, or give one to a crystal that really has none."], "caution": "The crystal's structure or ground state is in some doubt; see the notes after the results.", "structure": {"cell": {"a": 3.674, "b": 13.323, "c": 9.597}, "sites": [["Cs", "4c", 0, 0.2778, 0.25], ["Eu", "4a", 0, 0, 0], ["Mn", "4c", 0, 0.552, 0.25], ["O", "4c", 0, 0.9749, 0.25], ["O", "8f", 0, 0.3973, 0.5597]], "relaxed_in": "r²SCAN+U (U = 1.7 eV on Mn)", "starting_structure": "a calculated one from the Open Quantum Materials Database"}, "values": {"band_gap_eV": 1.66, "gap_type": "direct", "least_direct_gap_eV": 1.66, "band_gap_with_spin_orbit_eV": null, "sizes_of_the_largest_moments_within_atomic_spheres_μB": {"Eu": 5.94, "Mn": 3.8}}, "ground_state": {"method": "r²SCAN+U", "program": "dft", "energy_above_hull_meV_per_atom": 58, "band_gap_eV": 0.24, "magnetic_order": "antiferromagnetic"}, "notes_on_the_results": {"notes": ["The remaining notes are on the crystal's structure and ground state.", "Its Eu has a moment of about 6 μB, which marks it as trivalent, or nearly so. The real trivalent ion has no moment in its ground state, since its orbital moment, which is left out here, cancels its spin. r²SCAN+U also puts its one empty majority-spin 4f level at or just above the Fermi level, which closes any real gap or makes it far too narrow.", "In its magnetic order, a distortion shifts atoms by up to 0.02 Å, which is averaged out in the structure that is given."]}, "run_times": {"this_property": ["HSE06 single point with band energies, 2 runs (24 atoms, 20 k-points, spin-polarised): 69 s (bands at 8 k-points) and 2.4 min (bands at 5 k-points) on 16 vCPUs (Intel Xeon)."]}}